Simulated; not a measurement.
{"formula": "PtIn6Ge2O9", "space_group": "Fm-3m", "property": "point defect", "of": {"defect": "F on O's site", "site": ["O", "4b", 0.5, 0.5, 0.5]}, "method": {"name": "r²SCAN supercell at one k-point, searched from several starting structures in PBEsol, corrected for its size, and set against HSE06's band edges", "program": "VASP 6.6.1, with our DFT code for the band edges and the permittivity, and pydefect 0.10.1 for the correction"}, "notes": ["This method can miss carriers that trap themselves on low-spin Co in its oxides, so it may miss one on Pt here, and a shallow level may in truth be deep.", "Only the nearest neighbours are listed, so longer bonds may be left out. In such a compound of Pt, HSE06's gap may be too wide as well as too narrow, and the levels' depths err with it. The edges' error also passes into the formation energies of charged states, and of those with a shallow or localised carrier.", "The remaining notes are on the crystal's structure and ground state.", "The gap of an oxide of Zn, Cd, In or tetravalent Sn in r²SCAN is often half the real one."], "caution": "Some of these results are doubtful; see the notes after them.", "values": {"host_band_gap_eV": 2.55, "stable_charges": [1, 0], "transition_levels": [{"charges": "+1/0", "above_valence_band_eV": 2.53, "below_conduction_band_eV": 0.01, "kind": "shallow donor"}], "formation_energy_with_fermi_level_at_valence_band_top_eV": {"+1": -1.98, "0": 0.55}, "formation_energy_with_fermi_level_in_mid_gap_eV": -0.71, "growth_for_these_energies": {"favours_the_defect": "most", "chemical_potentials_from_elements_at_0_K_eV": {"F": -3.64, "O": -2.87}, "in_equilibrium_with": ["elemental Ge", "solid Pt₂Ge₃ from the Materials Project", "solid PtIn₂ from the Materials Project", "solid InOF from the Materials Project"]}}, "structure": {"cell": {"a": 10.1}, "sites": [["Pt", "4a", 0, 0, 0], ["In", "24e", 0.2615, 0, 0], ["Ge", "8c", 0.25, 0.25, 0.25], ["O", "4b", 0.5, 0.5, 0.5], ["O", "32f", 0.3504, 0.3504, 0.3504]], "relaxed_in": "r²SCAN", "starting_structure": "a measured one from the Crystallography Open Database"}, "ground_state": {"method": "r²SCAN", "program": "our DFT code", "energy_above_hull_meV_per_atom": 0, "magnetic_order": "none"}, "notes_on_the_results": {"notes": ["Charges from +1 to −1 were calculated, in a supercell of 72 atoms whose images lie 10.1 Å apart. There, at one mean-value k-point, away from Γ, VASP relaxed eleven defect structures with PBEsol, and then, with r²SCAN, the best at each charge that the defect held. A relaxation stops, often at its first step in the second functional, once it is predicted to gain under 4 meV more in the first or 8 meV in the second, and that gain is counted. One that runs out of steps may have up to 50 meV left. The size correction (after Kumagai and Oba) uses a static permittivity of 18.4. Of two sites it is on the one that is lowest at a charge of +1, by 1.44 eV in PBEsol. Its other charges were started only there, and on another site its levels may differ.", "Aligned by the mean electrostatic potential, HSE06's valence-band top lies 0.32 eV below r²SCAN's, and its conduction-band bottom 0.22 eV above r²SCAN's, whose gap is 2.01 eV with the supercell's settings. These values leave out spin–orbit coupling, which narrows the ground state's gap by 0.09 eV. Unless it is said below, a deep level stays put while those edges move, so its depth changes by that edge's shift.", "The level (+1/0) is shallow: no deeper state of its electron was found by a search that began in PBEsol, and a hydrogen-like model with a calculated band mass of 0.35 free-electron masses binds it by roughly 0.014 eV.", "At a charge of +1, it has 6 In at 2.48 Å and 8 O at 2.54 Å, where O had 6 In at 2.41 Å and 8 O at 2.62 Å.", "With the Fermi level at the valence-band top, the formation energy is 3.75 eV at a charge of −1. By these runs that charge is never stable, and in a larger cell the defect may not keep it.", "F₂ and O₂ are taken as no richer than at 1000 K and 1 bar, and all else is at 0 K. With the Fermi level less than 1.98 eV above the valence-band top its energy is below zero, so it would form until it had pushed the Fermi level back."], "on_the_method": {"known_error": "Twenty donors' levels were 0.15 eV from measured ones on average, but the seven deeper than 0.1 eV were 0.4 off and the worst 1.4; formation energies were 0.5 eV off for Schottky and Frenkel pairs, nearly all in halides, and a like calculation of neutral oxygen vacancies was 0.8 eV off."}}, "run_times": {"this_property": ["Our DFT code, r²SCAN single point (18 atoms, 4×4×4 k-mesh): 7 s on 4 vCPUs (AMD EPYC 9R45).", "Our DFT code, HSE06 single point with band energies (18 atoms, 4×4×4 k-mesh, bands at 1 k-point): 59 s on 16 vCPUs (AMD EPYC).", "Our DFT code, r²SCAN single point with band energies (18 atoms, 4×4×4 k-mesh, bands at 4 k-points): 13 s on 4 vCPUs (Intel Xeon Platinum 8259CL).", "Our DFT code, r²SCAN DFPT Γ-point phonons, permittivity and Born charges with their ground state (18 atoms, 4×4×4 k-mesh, further k-points of its own for the field's response): 40 s on 16 vCPUs (AMD EPYC).", "pydefect, finite-size charge corrections, 11 runs: 2 to 3 s each on 4 vCPUs (AMD EPYC), summing to 27 s.", "Its runs, timed or not, include those on the perfect crystal, and any on an element, but not those behind its hull of competing phases."]}}